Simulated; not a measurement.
{"series": "On fluorinated monoclinic HfO₂(-111), with 18.3 F per nm², one Hf atom takes one OiPr after another", "what_changes": "their number", "about": "These values are gathered from the members' own records, and the series may have further members that aren't given here. A pair of members is compared in the methods that have both. The methods disagree on it if two put it in opposite orders, each by more than any stated margin, and it's otherwise too close to tell if one is within that margin. Signs are counted likewise. A percentage is null where the mean size is within the margin. Agreement between methods doesn't show that they're right.", "quantities": [{"quantity": "the energy to take up the last ligand from its acid, in eV", "methods_and_checks": ["A model of a step in thermal atomic layer etching. Materials and reagents are varied systematically, so this pair needn't be a known or workable etch. Each value is the energy of its equation's right side less the left, so a large positive one is a very unfavourable step. What isn't in square brackets is a gas. Each gas is the one written molecule, though some would condense or form dimers, as those of Al and Ga do strongly. Plane-wave PAW DFT, with no zero-point terms. Learned potentials proposed the structures, r²SCAN+rVV10 converged them, and any other method is a single point on those. RPBE has no dispersion term, so can put a state that dispersion binds, as it does a large adsorbed molecule, far too high. This sort missed our check against the temperatures at which chlorosilanes and TiCl₄ begin to etch fluoride powders, which tests only an order. Over 17 cases, the energy of an atom's whole removal from one flat face in r²SCAN+rVV10 put 28 of 38 like pairs (74%) in the measured order, where the mark was 75% and chance gives 50%. Those cases rest on seven slabs, and no other ligand or sort of surface was tested. With two or more ligands on the atom, one search alone can miss a far lower form. "], "members": [{"member": "1", "note": "[surface] + iPrOH → [Hf with 1 OiPr] + HF. It starts from a rebuilt surface, 1.19 eV below the prepared one in r²SCAN+rVV10, in which the Hf atom has already come out onto the surface, 6.3 Å from its site, and has 6 F as neighbours. An O and an F have also traded sites 8 Å from that atom, which gives 0.2 eV of that gain. With 1 OiPr, 1 of the surface's own O has changed site. That state's energy includes this, on which the methods can differ much. With 1 OiPr, the Hf atom has moved 6.6 Å from its place in the rebuilt surface. OiPr is isopropoxide. The whole face can rebuild to a lower form. Its own record lists a doubt.", "r²SCAN+rVV10": -0.23, "HSE06-D3(BJ)": -0.07, "rev-vdW-DF2": 0.16, "RPBE": 1.88, "ωB97M-V": -0.31}, {"member": "2", "note": "[Hf with 1 OiPr] + iPrOH → [Hf with 2 OiPr] + HF. It starts from a rebuilt surface, 1.19 eV below the prepared one in r²SCAN+rVV10, in which the Hf atom has already come out onto the surface, 6.3 Å from its site, and has 6 F as neighbours. An O and an F have also traded sites 8 Å from that atom, which gives 0.2 eV of that gain. With 1 OiPr, 1 of the surface's own O has changed site. That state's energy includes this, on which the methods can differ much. With 1 OiPr, the Hf atom has moved 6.6 Å from its place in the rebuilt surface. With 2 OiPr, 1 of the surface's own O has changed site. That state's energy includes this, on which the methods can differ much. With 2 OiPr, the Hf atom has moved 6.6 Å from its place in the rebuilt surface. OiPr is isopropoxide. The whole face can rebuild to a lower form. Its own record lists a doubt.", "r²SCAN+rVV10": -0.19, "HSE06-D3(BJ)": -0.28, "rev-vdW-DF2": -0.18, "RPBE": 0.48, "ωB97M-V": -0.28}, {"member": "3", "note": "[Hf with 2 OiPr] + iPrOH → [Hf with 3 OiPr] + HF. It starts from a rebuilt surface, 1.19 eV below the prepared one in r²SCAN+rVV10, in which the Hf atom has already come out onto the surface, 6.3 Å from its site, and has 6 F as neighbours. An O and an F have also traded sites 8 Å from that atom, which gives 0.2 eV of that gain. With 2 OiPr, 1 of the surface's own O has changed site. That state's energy includes this, on which the methods can differ much. With 2 OiPr, the Hf atom has moved 6.6 Å from its place in the rebuilt surface. With 3 OiPr, 1 of the surface's own O has changed site. That state's energy includes this, on which the methods can differ much. With 3 OiPr, the Hf atom has moved 6.5 Å from its place in the rebuilt surface. OiPr is isopropoxide. The whole face can rebuild to a lower form. Its own record lists a doubt.", "r²SCAN+rVV10": 0.11, "HSE06-D3(BJ)": 0.03, "rev-vdW-DF2": 0.1, "RPBE": 0.47, "ωB97M-V": 0.05}, {"member": "4", "note": "[Hf with 3 OiPr] + iPrOH → [Hf with 4 OiPr] + HF. It starts from a rebuilt surface, 1.19 eV below the prepared one in r²SCAN+rVV10, in which the Hf atom has already come out onto the surface, 6.3 Å from its site, and has 6 F as neighbours. An O and an F have also traded sites 8 Å from that atom, which gives 0.2 eV of that gain. With 3 OiPr, 1 of the surface's own O has changed site. That state's energy includes this, on which the methods can differ much. With 3 OiPr, the Hf atom has moved 6.5 Å from its place in the rebuilt surface. With 4 OiPr, 1 of the surface's own O has changed site. That state's energy includes this, on which the methods can differ much. With 4 OiPr, the Hf atom has moved 6.5 Å from its place in the rebuilt surface. OiPr is isopropoxide. The whole face can rebuild to a lower form. Its own record lists a doubt.", "r²SCAN+rVV10": 0.37, "HSE06-D3(BJ)": 0.28, "rev-vdW-DF2": 0.39, "ωB97M-V": 0.22}]}, {"quantity": "the energy for the atom to leave with its ligands, in eV", "methods_and_checks": ["A model of a step in thermal atomic layer etching. Materials and reagents are varied systematically, so this pair needn't be a known or workable etch. Each value is the energy of its equation's right side less the left, so a large positive one is a very unfavourable step. What isn't in square brackets is a gas. Each gas is the one written molecule, though some would condense or form dimers, as those of Al and Ga do strongly. Plane-wave PAW DFT, with no zero-point terms. Learned potentials proposed the structures, r²SCAN+rVV10 converged them, and any other method is a single point on those. RPBE has no dispersion term, so can put a state that dispersion binds, as it does a large adsorbed molecule, far too high. This sort missed our check against the temperatures at which chlorosilanes and TiCl₄ begin to etch fluoride powders, which tests only an order. Over 17 cases, the energy of an atom's whole removal from one flat face in r²SCAN+rVV10 put 28 of 38 like pairs (74%) in the measured order, where the mark was 75% and chance gives 50%. Those cases rest on seven slabs, and no other ligand or sort of surface was tested. With two or more ligands on the atom, one search alone can miss a far lower form. "], "members": [{"member": "1", "note": "[Hf with 1 OiPr] → [vacancy] + HfF₃(OiPr). It starts from a rebuilt surface, 1.19 eV below the prepared one in r²SCAN+rVV10, in which the Hf atom has already come out onto the surface, 6.3 Å from its site, and has 6 F as neighbours. An O and an F have also traded sites 8 Å from that atom, which gives 0.2 eV of that gain. With 1 OiPr, 1 of the surface's own O has changed site. That state's energy includes this, on which the methods can differ much. With 1 OiPr, the Hf atom has moved 6.6 Å from its place in the rebuilt surface. The whole face can rebuild to a lower form. Its own record lists a doubt.", "r²SCAN+rVV10": 3.34, "HSE06-D3(BJ)": 2.94, "rev-vdW-DF2": 2.34, "RPBE": -0.44, "ωB97M-V": 3.48}, {"member": "2", "note": "[Hf with 2 OiPr] → [vacancy] + HfF₂(OiPr)₂. It starts from a rebuilt surface, 1.19 eV below the prepared one in r²SCAN+rVV10, in which the Hf atom has already come out onto the surface, 6.3 Å from its site, and has 6 F as neighbours. An O and an F have also traded sites 8 Å from that atom, which gives 0.2 eV of that gain. With 2 OiPr, 1 of the surface's own O has changed site. That state's energy includes this, on which the methods can differ much. With 2 OiPr, the Hf atom has moved 6.6 Å from its place in the rebuilt surface. The whole face can rebuild to a lower form. Its own record lists a doubt.", "r²SCAN+rVV10": 3.94, "HSE06-D3(BJ)": 3.56, "rev-vdW-DF2": 2.91, "RPBE": -0.4, "ωB97M-V": 4.13}, {"member": "3", "note": "[Hf with 3 OiPr] → [vacancy] + HfF(OiPr)₃. It starts from a rebuilt surface, 1.19 eV below the prepared one in r²SCAN+rVV10, in which the Hf atom has already come out onto the surface, 6.3 Å from its site, and has 6 F as neighbours. An O and an F have also traded sites 8 Å from that atom, which gives 0.2 eV of that gain. With 3 OiPr, 1 of the surface's own O has changed site. That state's energy includes this, on which the methods can differ much. With 3 OiPr, the Hf atom has moved 6.5 Å from its place in the rebuilt surface. The whole face can rebuild to a lower form. Its own record lists a doubt.", "r²SCAN+rVV10": 4.31, "HSE06-D3(BJ)": 3.94, "rev-vdW-DF2": 3.25, "RPBE": -0.26, "ωB97M-V": 4.52}, {"member": "4", "note": "[Hf with 4 OiPr] → [vacancy] + Hf(OiPr)₄. It starts from a rebuilt surface, 1.19 eV below the prepared one in r²SCAN+rVV10, in which the Hf atom has already come out onto the surface, 6.3 Å from its site, and has 6 F as neighbours. An O and an F have also traded sites 8 Å from that atom, which gives 0.2 eV of that gain. With 4 OiPr, 1 of the surface's own O has changed site. That state's energy includes this, on which the methods can differ much. With 4 OiPr, the Hf atom has moved 6.5 Å from its place in the rebuilt surface. The whole face can rebuild to a lower form. Its own record lists a doubt.", "r²SCAN+rVV10": 4.49, "HSE06-D3(BJ)": 4.17, "rev-vdW-DF2": 3.39, "ωB97M-V": 4.82}]}, {"quantity": "the energy of the whole removal from this site, in eV", "methods_and_checks": ["A model of a step in thermal atomic layer etching. Materials and reagents are varied systematically, so this pair needn't be a known or workable etch. Each value is the energy of its equation's right side less the left, so a large positive one is a very unfavourable step. What isn't in square brackets is a gas. Each gas is the one written molecule, though some would condense or form dimers, as those of Al and Ga do strongly. Plane-wave PAW DFT, with no zero-point terms. Learned potentials proposed the structures, r²SCAN+rVV10 converged them, and any other method is a single point on those. RPBE has no dispersion term, so can put a state that dispersion binds, as it does a large adsorbed molecule, far too high. This sort missed our check against the temperatures at which chlorosilanes and TiCl₄ begin to etch fluoride powders, which tests only an order. Over 17 cases, the energy of an atom's whole removal from one flat face in r²SCAN+rVV10 put 28 of 38 like pairs (74%) in the measured order, where the mark was 75% and chance gives 50%. Those cases rest on seven slabs, and no other ligand or sort of surface was tested. With two or more ligands on the atom, one search alone can miss a far lower form. "], "members": [{"member": "1", "note": "[surface] + iPrOH → [vacancy] + HfF₃(OiPr) + HF. It starts from a rebuilt surface, 1.19 eV below the prepared one in r²SCAN+rVV10, in which the Hf atom has already come out onto the surface, 6.3 Å from its site, and has 6 F as neighbours. An O and an F have also traded sites 8 Å from that atom, which gives 0.2 eV of that gain. The whole face can rebuild to a lower form. Its own record lists a doubt.", "r²SCAN+rVV10": 3.12, "HSE06-D3(BJ)": 2.86, "rev-vdW-DF2": 2.5, "RPBE": 1.44, "ωB97M-V": 3.17}, {"member": "2", "note": "[surface] + 2 iPrOH → [vacancy] + HfF₂(OiPr)₂ + 2 HF. It starts from a rebuilt surface, 1.19 eV below the prepared one in r²SCAN+rVV10, in which the Hf atom has already come out onto the surface, 6.3 Å from its site, and has 6 F as neighbours. An O and an F have also traded sites 8 Å from that atom, which gives 0.2 eV of that gain. The whole face can rebuild to a lower form. Its own record lists a doubt.", "r²SCAN+rVV10": 3.53, "HSE06-D3(BJ)": 3.21, "rev-vdW-DF2": 2.88, "RPBE": 1.96, "ωB97M-V": 3.55}, {"member": "3", "note": "[surface] + 3 iPrOH → [vacancy] + HfF(OiPr)₃ + 3 HF. It starts from a rebuilt surface, 1.19 eV below the prepared one in r²SCAN+rVV10, in which the Hf atom has already come out onto the surface, 6.3 Å from its site, and has 6 F as neighbours. An O and an F have also traded sites 8 Å from that atom, which gives 0.2 eV of that gain. The whole face can rebuild to a lower form. Its own record lists a doubt.", "r²SCAN+rVV10": 4.0, "HSE06-D3(BJ)": 3.62, "rev-vdW-DF2": 3.33, "RPBE": 2.58, "ωB97M-V": 3.98}, {"member": "4", "note": "[surface] + 4 iPrOH → [vacancy] + Hf(OiPr)₄ + 4 HF. It starts from a rebuilt surface, 1.19 eV below the prepared one in r²SCAN+rVV10, in which the Hf atom has already come out onto the surface, 6.3 Å from its site, and has 6 F as neighbours. An O and an F have also traded sites 8 Å from that atom, which gives 0.2 eV of that gain. The whole face can rebuild to a lower form. Its own record lists a doubt.", "r²SCAN+rVV10": 4.55, "HSE06-D3(BJ)": 4.13, "rev-vdW-DF2": 3.86, "RPBE": 3.24, "ωB97M-V": 4.5}], "agreement": {"margin": 0.03, "all methods but RPBE": {"on_each_member's_sign": {"agree": 4, "disagree": 0}, "on_each_pair's_order": {"agree": 6, "disagree": 0}}, "all methods": {"on_each_member's_sign": {"agree": 4, "disagree": 0}, "on_each_pair's_order": {"agree": 6, "disagree": 0}}, "HSE06-D3(BJ) against r²SCAN+rVV10": {"on_each_member's_sign": {"agree": 4, "disagree": 0}, "on_each_pair's_order": {"agree": 6, "disagree": 0}, "mean_difference": -0.345, "mean_absolute_difference_as_percent_of_the_mean_size": 9.1, "mean_absolute_difference_in_changes_between_members_as_percent_of_their_mean_size": 11.3}, "rev-vdW-DF2 against r²SCAN+rVV10": {"on_each_member's_sign": {"agree": 4, "disagree": 0}, "on_each_pair's_order": {"agree": 6, "disagree": 0}, "mean_difference": -0.657, "mean_absolute_difference_as_percent_of_the_mean_size": 17.3, "mean_absolute_difference_in_changes_between_members_as_percent_of_their_mean_size": 4.8}, "ωB97M-V against r²SCAN+rVV10": {"on_each_member's_sign": {"agree": 4, "disagree": 0}, "on_each_pair's_order": {"agree": 6, "disagree": 0}, "mean_difference": 0.0, "mean_absolute_difference_as_percent_of_the_mean_size": 0.9, "mean_absolute_difference_in_changes_between_members_as_percent_of_their_mean_size": 7.1}, "RPBE against r²SCAN+rVV10": {"on_each_member's_sign": {"agree": 4, "disagree": 0}, "on_each_pair's_order": {"agree": 6, "disagree": 0}, "mean_difference": -1.49, "mean_absolute_difference_as_percent_of_the_mean_size": 39.3, "mean_absolute_difference_in_changes_between_members_as_percent_of_their_mean_size": 26.5}}}]}